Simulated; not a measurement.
{"material": "amorphous SiO₂/largely crystalline HfO₂ with an oxide layer of 50% Hg and 50% La", "family": "dipole layers between amorphous silica and largely crystalline hafnia", "design": {"dopant": "La", "codopant": "Hg", "share": 50}, "added_cations_1e14_per_cm2": {"Hg": 3.63, "La": 3.63}, "method": "Learned potentials made this structure. NEP89 quenched the two films, and PET-MAD relaxed them, and then, with every mass set to 25 u, melted the middle of the stack at 5000 K, held it at 3200 K for 4.5 ps, cooled it to 1400 K in 9 ps and then to 100 K, and relaxed it. r²SCAN at 500 eV (PAW, Γ point, dipole correction) then relaxed it for up to 12 steps, towards 0.12 eV/Å. Atoms tagged 0 stayed where the potentials put them, and those tagged 2 moved as one body. The undoped stacks' and crystalline oxides' values were calculated beforehand in the DFT code, with the same PAW files. A threshold shift is the vacuum step of a blank, which is the same stack with a layer of HfO₂, less this stack's.", "check_against_measurements": "This method missed its check: for six elements, differences between mean shifts were 0.32 V off, where 0.25 was allowed and predicting no change gives 0.44. That supports a large change's direction, and not its size. The other quantities are unchecked. No measured shift was compared for Hg.", "limits": "There is no silicon channel, gate metal or fixed charge, and the layer was put at the interface by hand. The potentials have no explicit long-range electrostatics. PET-MAD's energies favour large dipoles more than r²SCAN's do, so it probably exaggerates differences between layers. The slab's free faces can set its gap. The melt's height is fixed by an assumed volume for each oxide, which the added thickness mostly repeats.", "note": "This is one small glass. Its step scatters from glass to glass by 0.6 to 1.2 V, depending on the layer, so only the mean of many is a prediction. A state's shares are as the DFT code divides it among the atoms, and another division would give other shares.", "zero_of_the_shifts": "The blank only adds HfO₂ to HfO₂, which should shift nothing, yet its vacuum step lies 0.26 ± 0.05 V from that of the stack with no layer, for an unknown cause. So the zero of these shifts is unsure by about that much, and those from the blank were mostly more negative than the measured ones.", "r2SCAN": {"vacuum_step_hafnia_less_silica_eV": 0.032, "slab_gap_eV": 1.183, "highest_filled_state_shares": {"O": 0.94, "Si": 0.0, "Hf": 0.06, "La": 0.0, "Hg": 0.0}, "lowest_empty_state_shares": {"O": 0.49, "Si": 0.05, "Hf": 0.0, "La": 0.01, "Hg": 0.45}, "threshold_shift_V": -0.982, "largest_force_left_eV_per_angstrom": 1.508, "dopants": {"Hg": {"effective_coordination_number": 2.4, "oxygen_bond_angstrom": 2.11, "share_of_its_oxygens_on_Si": 0.44, "share_of_its_oxygens_on_Hf": 0.56}, "La": {"effective_coordination_number": 4.19, "oxygen_bond_angstrom": 2.385, "share_of_its_oxygens_on_Si": 0.39, "share_of_its_oxygens_on_Hf": 0.83}}, "Si_O_Si_bridges": 42, "oxygens_on_one_Si": 12, "O_O_bonds": 0}, "structure_from_the_learned_potentials": {"cell_angstrom": [10.5, 10.5, 29.0], "elements": "O O O O Si O O Si O O O Si O O Si O O Si O O O O O O O O O O Si O Si O Si O O Si O Si O O O O Si O Si O O Si O O Si Si Si O O Si O O O O O Si Si O Si Si O Si Si Si O O O O O O O O O O Hf Hf Hf Hf Hf O Hf O O Hf Hf O O O O O O O O Hf O O O Hf Hf O Hf O O Hf Hf O Hf O O Hf O O O O O O Hf O O Hf Hf Hf O O Hf Hf Hf O Hf O O O O O O O O O O La O Hg Hg La O Hg O La Hg La O O O O O O", "tags": "010000101011000010001100101101100111011101101010101010001111111000110110212121212221211122121222221122121221111222212111122112112111222211111221111111111111111111", "positions_angstrom": [[1.927, 1.31, 7.507], [8.499, 8.316, 12.62], [3.949, 4.829, 5.736], [0.362, 1.265, 5.386], [1.901, 1.433, 5.874], [4.692, 8.739, 5.252], [6.01, 6.488, 11.747], [2.369, 4.428, 5.866], [0.891, 8.22, 17.702], [0.579, 6.617, 7.309], [10.036, 6.567, 14.012], [4.619, 5.713, 12.196], [9.398, 4.539, 7.087], [5.057, 4.369, 7.936], [8.849, 8.543, 5.931], [2.846, 0.21, 5.36], [0.192, 9.419, 11.637], [0.757, 1.27, 8.623], [10.086, 7.746, 5.21], [2.122, 8.178, 5.73], [8.65, 0.413, 12.453], [6.648, 4.757, 10.134], [7.41, 8.107, 5.298], [7.438, 3.297, 8.312], [5.541, 2.471, 9.816], [5.612, 6.641, 6.545], [4.766, 8.052, 9.553], [2.266, 8.36, 10.154], [5.364, 5.053, 6.505], [9.689, 3.437, 11.418], [3.133, 3.098, 11.877], [6.166, 9.104, 7.37], [8.04, 3.655, 6.835], [1.802, 3.958, 11.42], [0.156, 4.981, 9.435], [8.802, 8.166, 9.141], [9.86, 1.13, 7.819], [0.944, 9.664, 16.862], [3.34, 1.791, 10.884], [0.802, 2.508, 9.572], [2.357, 2.89, 5.312], [8.459, 9.439, 10.151], [7.244, 6.076, 10.781], [6.804, 4.389, 6.024], [0.463, 3.774, 10.501], [1.598, 4.3, 7.321], [3.911, 9.028, 12.064], [5.981, 8.136, 6.062], [5.391, 0.861, 12.034], [1.528, 5.65, 5.111], [4.873, 1.207, 10.555], [9.491, 1.085, 6.232], [6.092, 3.729, 9.054], [8.904, 10.156, 5.78], [3.611, 9.394, 7.558], [0.962, 7.053, 5.792], [4.396, 4.139, 11.788], [10.338, 7.889, 9.566], [7.721, 7.032, 9.553], [0.924, 10.386, 9.39], [3.513, 6.51, 11.335], [9.052, 9.54, 11.712], [3.69, 8.034, 10.824], [8.875, 8.168, 7.505], [4.966, 9.235, 8.448], [0.256, 5.11, 7.825], [10.345, 3.589, 16.514], [8.729, 6.753, 13.12], [3.306, 9.262, 5.958], [0.835, 9.008, 10.19], [5.004, 0.062, 9.4], [8.444, 2.309, 6.011], [2.563, 6.633, 23.827], [2.509, 0.385, 20.156], [2.558, 1.384, 23.83], [5.546, 0.01, 15.097], [6.06, 9.073, 23.886], [3.831, 6.026, 18.063], [4.308, 1.423, 21.876], [2.253, 9.42, 15.95], [9.561, 5.262, 22.356], [4.311, 2.676, 23.46], [0.812, 7.925, 23.457], [9.918, 4.159, 18.355], [7.809, 7.926, 23.457], [1.21, 3.112, 19.278], [0.76, 6.997, 19.663], [9.529, 0.085, 20.271], [7.81, 1.426, 21.875], [0.811, 2.675, 23.458], [0.659, 1.223, 19.611], [2.561, 9.074, 23.889], [7.87, 1.891, 15.96], [0.812, 4.147, 22.069], [0.807, 1.425, 21.874], [2.561, 3.825, 23.887], [9.559, 6.63, 23.828], [7.808, 6.676, 21.873], [2.756, 5.4, 20.331], [2.891, 7.542, 16.841], [6.059, 6.632, 23.828], [9.561, 3.821, 23.881], [4.403, 8.595, 18.261], [2.563, 0.012, 22.361], [9.692, 1.55, 16.438], [6.06, 1.383, 23.83], [6.06, 5.262, 22.357], [7.463, 9.969, 17.858], [9.587, 5.287, 20.262], [7.782, 6.155, 19.583], [4.362, 0.924, 19.557], [7.81, 9.399, 22.07], [6.061, 0.012, 22.36], [9.561, 9.07, 23.881], [6.061, 3.824, 23.884], [7.862, 9.387, 19.624], [4.308, 6.673, 21.871], [8.784, 5.874, 17.782], [7.677, 3.945, 18.693], [4.537, 5.814, 13.785], [5.961, 5.488, 20.257], [4.31, 4.147, 22.07], [4.31, 7.924, 23.458], [9.552, 2.068, 18.496], [1.026, 0.529, 17.747], [7.811, 2.676, 23.458], [5.722, 9.376, 16.901], [5.837, 6.476, 15.212], [4.311, 9.397, 22.071], [4.943, 0.7, 17.698], [2.866, 4.216, 18.674], [4.361, 7.047, 19.708], [9.562, 0.012, 22.358], [0.814, 9.398, 22.071], [2.561, 5.262, 22.357], [7.81, 4.148, 22.069], [4.504, 7.956, 15.716], [4.342, 2.858, 19.229], [6.15, 0.144, 20.27], [9.266, 7.856, 19.621], [3.178, 3.527, 16.798], [9.561, 1.38, 23.83], [0.81, 6.673, 21.873], [2.483, 7.877, 19.881], [1.028, 5.521, 18.332], [1.838, 4.08, 15.151], [8.523, 5.875, 11.76], [10.123, 2.42, 13.095], [7.106, 3.311, 13.245], [9.282, 7.362, 16.124], [6.558, 7.832, 19.588], [7.144, 0.305, 13.847], [0.388, 1.719, 14.793], [3.695, 0.102, 13.593], [7.573, 2.474, 20.059], [5.915, 2.852, 16.975], [9.985, 9.852, 16.152], [7.531, 6.453, 14.17], [5.943, 4.877, 16.226], [6.996, 7.858, 16.332], [2.95, 2.536, 13.385], [2.03, 6.249, 15.742]]}, "structure_after_r2SCAN": {"cell_angstrom": [10.5, 10.5, 29.0], "elements": "O O O O Si O O Si O O O Si O O Si O O Si O O O O O O O O O O Si O Si O Si O O Si O Si O O O O Si O Si O O Si O O Si Si Si O O Si O O O O O Si Si O Si Si O Si Si Si O O O O O O O O O O Hf Hf Hf Hf Hf O Hf O O Hf Hf O O O O O O O O Hf O O O Hf Hf O Hf O O Hf Hf O Hf O O Hf O O O O O O Hf O O Hf Hf Hf O O Hf Hf Hf O Hf O O O O O O O O O O La O Hg Hg La O Hg O La Hg La O O O O O O", "tags": "010000101011000010001100101101100111011101101010101010001111111000110110212121212221211122121222221122121221111222212111122112112111222211111221111111111111111111", "positions_angstrom": [[1.927, 1.31, 7.507], [8.549, 8.155, 12.575], [3.949, 4.829, 5.736], [0.362, 1.265, 5.386], [1.901, 1.433, 5.874], [4.692, 8.739, 5.252], [6.128, 6.509, 11.68], [2.369, 4.428, 5.866], [1.09, 8.443, 17.394], [0.579, 6.617, 7.309], [10.286, 6.482, 13.818], [4.739, 5.824, 12.257], [9.398, 4.539, 7.087], [5.057, 4.369, 7.936], [8.849, 8.543, 5.931], [2.846, 0.21, 5.36], [0.203, 9.394, 11.65], [0.757, 1.27, 8.623], [10.086, 7.746, 5.21], [2.122, 8.178, 5.73], [8.65, 0.29, 12.489], [6.757, 4.616, 10.224], [7.41, 8.107, 5.298], [7.438, 3.297, 8.312], [5.422, 2.503, 9.633], [5.612, 6.641, 6.545], [4.806, 8.138, 9.646], [2.327, 8.406, 10.251], [5.364, 5.053, 6.505], [9.673, 3.26, 11.464], [3.199, 3.204, 11.886], [6.166, 9.104, 7.37], [8.04, 3.655, 6.835], [1.732, 3.906, 11.488], [0.124, 4.941, 9.446], [8.856, 8.129, 9.134], [9.86, 1.13, 7.819], [1.109, 9.891, 16.598], [3.413, 1.82, 10.985], [0.784, 2.498, 9.586], [2.357, 2.89, 5.312], [8.46, 9.369, 10.169], [7.361, 6.026, 10.774], [6.804, 4.389, 6.024], [0.435, 3.748, 10.515], [1.598, 4.3, 7.321], [4.034, 9.559, 11.918], [5.981, 8.136, 6.062], [5.908, 1.246, 11.818], [1.528, 5.65, 5.111], [4.879, 1.234, 10.478], [9.491, 1.085, 6.232], [6.086, 3.763, 9.007], [8.904, 10.156, 5.78], [3.611, 9.394, 7.558], [0.962, 7.053, 5.792], [4.34, 4.354, 11.624], [10.404, 7.889, 9.547], [7.808, 6.933, 9.511], [0.933, 10.392, 9.403], [3.661, 6.883, 11.719], [9.072, 9.418, 11.728], [3.771, 8.296, 10.952], [8.875, 8.168, 7.505], [4.966, 9.235, 8.448], [0.256, 5.11, 7.825], [10.473, 3.761, 16.218], [8.897, 6.584, 13.071], [3.306, 9.262, 5.958], [0.876, 9.013, 10.214], [5.037, 0.114, 9.331], [8.444, 2.309, 6.011], [2.8, 6.854, 23.585], [2.745, 0.635, 19.894], [2.795, 1.605, 23.588], [5.52, 0.213, 15.032], [6.297, 9.294, 23.644], [3.98, 6.24, 17.807], [4.544, 1.644, 21.634], [2.466, 9.708, 15.702], [9.798, 5.483, 22.114], [4.548, 2.898, 23.218], [1.049, 8.146, 23.216], [10.108, 4.376, 18.101], [8.046, 8.147, 23.216], [1.398, 3.325, 18.988], [0.918, 7.183, 19.445], [9.775, 0.305, 20.019], [8.047, 1.647, 21.633], [1.048, 2.896, 23.217], [0.896, 1.435, 19.405], [2.798, 9.295, 23.648], [8.075, 2.015, 15.578], [1.049, 4.368, 21.828], [1.044, 1.646, 21.632], [2.798, 4.046, 23.646], [9.796, 6.851, 23.586], [8.045, 6.897, 21.631], [3.049, 5.569, 20.068], [3.088, 7.742, 16.702], [6.296, 6.854, 23.586], [9.798, 4.043, 23.639], [4.583, 8.794, 18.081], [2.8, 0.233, 22.119], [9.856, 1.738, 16.266], [6.297, 1.605, 23.588], [6.297, 5.483, 22.115], [7.752, 10.201, 17.636], [9.852, 5.516, 19.99], [7.995, 6.359, 19.336], [4.61, 1.187, 19.392], [8.047, 9.62, 21.828], [6.298, 0.234, 22.118], [9.798, 9.291, 23.639], [6.298, 4.045, 23.643], [8.113, 9.613, 19.421], [4.545, 6.895, 21.629], [9.007, 6.121, 17.522], [7.932, 4.175, 18.481], [4.812, 5.685, 13.83], [6.167, 5.745, 20.003], [4.547, 4.368, 21.828], [4.547, 8.145, 23.216], [9.744, 2.261, 18.232], [1.204, 0.714, 17.515], [8.048, 2.898, 23.216], [5.947, 9.569, 16.841], [6.094, 6.652, 15.168], [4.548, 9.618, 21.829], [5.232, 0.925, 17.545], [3.04, 4.419, 18.408], [4.544, 7.202, 19.491], [9.799, 0.233, 22.116], [1.051, 9.619, 21.829], [2.798, 5.483, 22.116], [8.047, 4.37, 21.827], [4.712, 8.137, 15.557], [4.555, 3.1, 18.956], [6.385, 0.328, 20.034], [9.501, 8.072, 19.392], [3.459, 3.778, 16.511], [9.798, 1.601, 23.589], [1.046, 6.894, 21.631], [2.637, 8.077, 19.577], [1.226, 5.738, 18.033], [1.985, 4.466, 15.005], [8.658, 5.727, 11.686], [10.456, 2.249, 13.117], [7.555, 2.359, 11.279], [9.567, 7.572, 15.918], [6.817, 8.044, 19.157], [7.314, 0.218, 14.075], [0.9, 1.678, 14.748], [3.563, 0.282, 13.877], [7.818, 2.683, 19.84], [6.068, 3.177, 16.814], [10.178, 10.041, 15.85], [7.748, 6.206, 14.119], [6.219, 5.323, 16.493], [7.269, 8.228, 15.865], [3.179, 2.703, 13.422], [2.191, 6.613, 15.438]]}, "run_times": ["melt and quench of 2 cells with the learned potential PET-MAD, 64 runs (162 atoms): 2,483 to 5,645 s each on 4 vCPUs (AMD EPYC, Intel Xeon).", "r²SCAN relaxation, 117 runs (162 atoms): 129 to 1,489 s each on 16 vCPUs (AMD EPYC, Intel Xeon).", "HSE06 single point, 3 runs (162 atoms): 426 to 849 s each on 16 vCPUs (AMD EPYC, Intel Xeon)."]}